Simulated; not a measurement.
{"property": "formation energy and charge levels of a defect in a 2D semiconductor or insulator", "host": "monolayer PtSe₂ (1T)", "formula": "PtSe2", "defect": "a vacancy on a site of Pt beside an adatom of H", "symbol": "v_Pt–H_ad", "series": ["Atoms on a site of Pt, beside an adatom of H, in monolayer PtSe₂, with what is put in changing", "Monolayers with a vacancy on the site of a cation beside H as an adatom, with the host changing"], "method": "Plane-wave PAW DFT in our DFT code, on a free-standing monolayer that repeats only in its plane, with no symmetry and no vibrations. r²SCAN+rVV10 made 124 rough relaxations in a cell of 36 sites at one k-point, from different sites, remade bonds, random moves and net spins, and from the lowest neutral shapes among 120 relaxations in the learned potential PET-MAD and in another. r²SCAN+rVV10 relaxed the lowest few at each charge in the main cell of 75 sites at Γ, and HSE06, which has no dispersion here, relaxed the lowest few of those, and each charge's shape at the next. r²SCAN+rVV10 also tried HSE06's lowest. rev-vdW-DF2 relaxed only r²SCAN+rVV10's lowest, or failing that HSE06's. Each of these three functionals has its own lattice, which is held. Forces were brought under 0.025 eV/Å. The charges from −2 to +2 were tried. The screened hybrid is a single point on HSE06's structure. It is r²SCAN with a share of exact exchange that follows the sheet's calculated screening, from 6% at short range to 100% at long range. Spin–orbit coupling is only in the values that name it, which are single points with any moment along the normal. Each listed charge's lowest state in the main cell was tested by our DFT code's search for lower electronic states. A charged cell is corrected to a lone defect by our own form of the dielectric-slab correction (after Komsa and others, Phys. Rev. X 4, 031044), with r²SCAN+rVV10's static polarisabilities and the far atoms' potentials.", "lab_check_and_known_error": "This kind missed its lab check for levels, sites and ionisation energies, and passed it for the type of doping. The levels were measured by tunnelling in Mo and W dichalcogenides on substrates, while these sheets are free, and are themselves uncertain by 0.1 to 0.35 eV. With spin–orbit shifts added, HSE06's one-electron levels missed 21 measured depths by 0.30 eV on average (14% of the gap, against a mark of 10%), mostly by being shallower, and ordered 87% of clearly different pairs rightly. Its charge transition levels missed 12 by 0.29 eV (15%), the screened hybrid's by 0.27 (14%), and both ordered only 55% rightly. HSE06 had the measured type of doping in 24 of 26 cases, and the site, shape or spin in 10 of 14, some of them measured on thicker crystals, and two hosts' ionisation energies missed by 3% on average. Before doubtful measurements were set aside those were 25 of 29, 10 of 15 and, for three hosts, 6%. No formation energy was checked against a measurement. In r²SCAN+rVV10, and mostly in Mo and W dichalcogenides, a cell about twice as large moved formation energies and levels by 0.02 eV on average (under 1% of the mean energy or gap), though a shallow carrier's can move by 0.2. In that functional VASP repeated 49 formation energies to 0.02 eV on average (0.7% of their mean size), and 99 levels to under 0.01 eV (0.3% of the gap). In 59 cases from across this kind, a search with three times the starts found an HSE06 state that was over 0.1 eV lower (4% of a typical gap) at 10 of 195 charges, by up to 0.85 eV, though at none in a Mo or W dichalcogenide.", "definitions": "A defect counts as named while its guests stay near their sites and no other atom leaves its own by most of a bond. Other defects of the same atoms, such as swaps, weren't searched in full. Charge transition levels are thermodynamic, between the lowest shapes and spins found at each charge, and include the weakly screened energy of charging a sheet in vacuum. Of the band gaps, only the screened hybrid's and G₀W₀'s have that energy too, so a level just beyond another method's edge (a negative depth) can be inside a free sheet's gap. The screened hybrid's depths can be a few tenths of an eV too large, as its gap is mostly wider than G₀W₀'s and lacks spin–orbit coupling. A substrate or a dielectric would narrow the gap, and make donors and acceptors shallower. A carrier spreads over the cell if its mean weight on the outer half of the atoms is over 60% of that on all. A charge that is only such a carrier isn't counted, and a method that doesn't hold a charge has no value for its levels. A defect that is positive at mid-gap acts as a donor, and one that is negative as an acceptor, while a neutral one may still be a deep trap. There two charges are given where a level lies within 0.1 eV, and a neutral defect's spread carrier counts as given up. The screening length is 2π times the in-plane polarisability. One-electron levels are Kohn–Sham eigenvalues above that method's valence band, aligned by the far atoms with no charge correction. They're among the ten bands on either side of the last filled one, less those that spread over the cell. Without spin or spin–orbit coupling each holds two electrons. HSE06's solid reservoirs have r²SCAN+rVV10's cells, which are scaled to its own minimum unless they hold layers, chains or molecules. In a limit that is rich in one of the host's elements, the monolayer sets the other's, and no further compound is considered. A method in which the monolayer is unstable against its elements has no such limits. Heights count from the bent sheet, and nearest atoms are in Å from the defect's middle, with z along the normal. Moments are Hirshfeld's. A small v is a vacancy.", "notes": ["HSE06 suits metals poorly, so its formation energies that rest on metallic Pt are less sure, though the levels don't rest on that. In HSE06, r²SCAN+rVV10 and rev-vdW-DF2 that metal has a cohesion of about 4.9, 6.1 and 5.9 eV an atom.", "In HSE06 and r²SCAN+rVV10 neutral v_Pt–H_ad is metastable, since the same atoms are lower as another defect, which is described at the end. No barrier between them was calculated, and no other neutral value is of that form.", "v_Pt–H_ad(+2) fits the model of its charge poorly, so its correction is less sure.", "v_Pt–H_ad(+1) is counted, in r²SCAN+rVV10 and the runs that start from it, with another shape. There: One Se lies 0.39 Å along the normal and 0.36 Å sideways from a site of Pt, with 4 Se at 2.60 (×2) and 2.64 (×2) Å. From it, that site's other neighbours are 1 Se at 3.27 Å. One H lies 1.18 Å beyond the sheet's outer plane of atoms, leaning from its nearest atom, with 1 Se at 1.48 Å. A site of Se is empty, and around it Pt–Pt is 3.68 Å, against 3.68 Å in the perfect sheet. The two sites are 2.51 Å apart.", "v_Pt–H_ad(-2) is counted, in r²SCAN+rVV10 and the runs that start from it, with another shape. There: One H lies 1.10 Å beyond the sheet's outer plane of atoms, leaning from its nearest atom, with 1 Se at 1.49 Å. A site of Pt is empty, and around it Se–Se is 3.52 (×2), 3.60 (×2), 3.69 (×2), 3.75 (×2), 3.82, 4.04 and 4.08 (×2) Å, against 3.40 and 3.68 Å in the perfect sheet.", "v_Pt–H_ad(-2) fits the model of its charge poorly, so its correction is less sure."], "host_values": {"lattice_constants_Å": {"HSE06": [3.692], "r²SCAN+rVV10": [3.684], "rev-vdW-DF2": [3.719]}, "bonds_in_HSE06_Å": {"Pt–Se": [2.5]}, "band_gap_eV": {"HSE06": 1.98, "screened hybrid": 2.47, "r²SCAN+rVV10": 1.57, "rev-vdW-DF2": 1.3, "r²SCAN+rVV10 with spin–orbit coupling": 1.4, "G₀W₀ from r²SCAN, on HSE06's structure": 2.35}, "valence_band_from_the_vacuum_eV": {"HSE06": -6.13, "screened hybrid": -6.44, "r²SCAN+rVV10": -5.95, "rev-vdW-DF2": -5.86, "r²SCAN+rVV10 with spin–orbit coupling": -5.75}, "static_screening_length_in_r²SCAN+rVV10_Å": 45.9, "formation_energy_eV_per_formula_unit": {"HSE06": -1.55, "r²SCAN+rVV10": -1.06, "rev-vdW-DF2": -0.88}}, "formation_energy_when_neutral_eV": {"caution": "Some of these results are doubtful; see the notes after them.", "from H₂ gas and fcc Pt": {"HSE06": 3.63, "r²SCAN+rVV10": 3.23, "rev-vdW-DF2": 2.86}, "on the two limits": "They are lower bounds, since a guest's own compounds with the host's elements may form first, which can raise them by several eV.", "Pt-rich, with H from H₂ gas": {"HSE06": 3.63, "r²SCAN+rVV10": 3.23, "rev-vdW-DF2": 2.86}, "Se-rich, with H from H₂ gas": {"HSE06": 2.08, "r²SCAN+rVV10": 2.16, "rev-vdW-DF2": 1.98}, "notes_on_the_results": {"caution": ["The defect overlaps its images, so this value depends on the cell's size. In r²SCAN+rVV10 it moves by +0.26 eV from Γ to the zone's boundary. At the charge 0 the same atoms were 0.2 eV lower as another defect, in HSE06, which isn't counted."]}}, "energy_to_part_it_into_its_two_neutral_defects_eV": {"HSE06": 1.12, "r²SCAN+rVV10": 1.21, "rev-vdW-DF2": 1.2}, "charge_with_the_Fermi_level_at_mid_gap": {"HSE06": "0", "screened hybrid": "0", "r²SCAN+rVV10": "0", "rev-vdW-DF2": "0"}, "charges_stable_within_the_gap": {"HSE06": [1, 0, -1], "screened hybrid": [1, 0, -1]}, "charge_transition_levels": [{"transition": "(+2/+1)", "caution": "Some of these results are doubtful; see the notes after them.", "from_the_vacuum_eV": {"HSE06": -6.56, "screened hybrid": -6.56, "r²SCAN+rVV10": -6.7, "r²SCAN+rVV10 with spin–orbit coupling": -6.69}, "above_the_valence_band_eV": {"HSE06": -0.42, "screened hybrid": -0.12, "r²SCAN+rVV10": -0.75, "r²SCAN+rVV10 with spin–orbit coupling": -0.94}, "below_the_conduction_band_eV": {"HSE06": 2.4, "screened hybrid": 2.59, "r²SCAN+rVV10": 2.32, "r²SCAN+rVV10 with spin–orbit coupling": 2.33}, "notes_on_the_results": {"caution": ["The defect overlaps its images, so this value depends on the cell's size. In r²SCAN+rVV10 it moves by +0.20 eV from Γ to the zone's boundary. At the charge +1, r²SCAN+rVV10 has another shape or spin than HSE06, and rev-vdW-DF2 starts from that."]}}, {"transition": "(+1/0)", "caution": "Some of these results are doubtful; see the notes after them.", "from_the_vacuum_eV": {"HSE06": -5.32, "screened hybrid": -5.43, "r²SCAN+rVV10": -5.32, "rev-vdW-DF2": -5.32, "r²SCAN+rVV10 with spin–orbit coupling": -5.31}, "above_the_valence_band_eV": {"HSE06": 0.81, "screened hybrid": 1.01, "r²SCAN+rVV10": 0.63, "rev-vdW-DF2": 0.54, "r²SCAN+rVV10 with spin–orbit coupling": 0.44}, "below_the_conduction_band_eV": {"HSE06": 1.17, "screened hybrid": 1.46, "r²SCAN+rVV10": 0.94, "rev-vdW-DF2": 0.76, "r²SCAN+rVV10 with spin–orbit coupling": 0.96}, "notes_on_the_results": {"caution": ["At the charge +1, r²SCAN+rVV10 has another shape or spin than HSE06, and rev-vdW-DF2 starts from that. At the charge 0 the same atoms were 0.2 eV lower as another defect, in HSE06, which isn't counted."]}}, {"transition": "(0/-1)", "caution": "Some of these results are doubtful; see the notes after them.", "from_the_vacuum_eV": {"HSE06": -4.72, "screened hybrid": -4.71, "r²SCAN+rVV10": -4.66, "rev-vdW-DF2": -4.59, "r²SCAN+rVV10 with spin–orbit coupling": -4.68}, "above_the_valence_band_eV": {"HSE06": 1.41, "screened hybrid": 1.74, "r²SCAN+rVV10": 1.29, "rev-vdW-DF2": 1.27, "r²SCAN+rVV10 with spin–orbit coupling": 1.07}, "below_the_conduction_band_eV": {"HSE06": 0.57, "screened hybrid": 0.74, "r²SCAN+rVV10": 0.28, "rev-vdW-DF2": 0.04, "r²SCAN+rVV10 with spin–orbit coupling": 0.32}, "notes_on_the_results": {"caution": ["The defect overlaps its images, so this value depends on the cell's size. In r²SCAN+rVV10 it moves by -0.18 eV from Γ to the zone's boundary. At the charge 0 the same atoms were 0.2 eV lower as another defect, in HSE06, which isn't counted."]}}, {"transition": "(-1/-2)", "caution": "Some of these results are doubtful; see the notes after them.", "from_the_vacuum_eV": {"HSE06": -3.67, "screened hybrid": -3.78, "r²SCAN+rVV10": -3.79, "rev-vdW-DF2": -3.84, "r²SCAN+rVV10 with spin–orbit coupling": -3.82}, "above_the_valence_band_eV": {"HSE06": 2.46, "screened hybrid": 2.66, "r²SCAN+rVV10": 2.16, "rev-vdW-DF2": 2.02, "r²SCAN+rVV10 with spin–orbit coupling": 1.93}, "below_the_conduction_band_eV": {"HSE06": -0.48, "screened hybrid": -0.19, "r²SCAN+rVV10": -0.59, "rev-vdW-DF2": -0.72, "r²SCAN+rVV10 with spin–orbit coupling": -0.53}, "notes_on_the_results": {"caution": ["At the charge -2, r²SCAN+rVV10 has another shape or spin than HSE06, and rev-vdW-DF2 starts from that."]}}], "agreement_of_the_methods": "HSE06, r²SCAN+rVV10 and rev-vdW-DF2 agree on the sign of the formation energy from the elements, and span 0.77 eV, or 21% of the largest. HSE06, screened hybrid, r²SCAN+rVV10 and rev-vdW-DF2 agree on its charge at mid-gap. From the vacuum, the 3 functionals' (+2/+1) levels span 0.14 eV, or 7% of HSE06's gap. From the vacuum, the 4 functionals' (+1/0) levels span 0.11 eV, or 6% of HSE06's gap. From the vacuum, the 4 functionals' (0/-1) levels span 0.13 eV, or 7% of HSE06's gap. From the vacuum, the 4 functionals' (-1/-2) levels span 0.17 eV, or 9% of HSE06's gap.", "states": [{"charge": 2, "method": "HSE06", "net_spin_μB": 1, "structure": "One H lies 1.29 Å beyond the sheet's outer plane of atoms, leaning from its nearest atom, with 1 Se at 1.48 Å. A site of Pt is empty, and around it Se–Se is 2.41 (×2), 3.36, 3.39, 3.53 (×2), 3.59 (×2), 3.71 (×2) and 3.81 (×2) Å, against 3.37 and 3.69 Å in the perfect sheet. Of the host's atoms, these have drawn together: Se–Se from 3.37 to 2.41 Å (×2). The sheet bends by 0.3 Å across the cell.", "largest_moments_μB": ["Se 0.72"], "Bader_charges_e": ["H -0.04"], "one_electron_levels_in_the_gap_eV": {"HSE06": ["1.50: up, empty, 73% on Se, 26% on Pt", "1.82: up, empty, 68% on Se, 32% on Pt", "0.75: down, empty, 87% on Se, 13% on Pt", "1.53: down, empty, 73% on Se, 26% on Pt", "1.83: down, empty, 68% on Se, 32% on Pt"], "r²SCAN+rVV10 with spin–orbit coupling": ["0.14: empty", "0.88 (×2): empty", "1.19 (×2): empty"]}, "charge_correction_eV": 2.97, "nearest_atoms": ["H -1.50 -0.87 2.81", "Se -0.49 -0.29 1.90", "Se 1.64 -0.99 -0.82", "Se -0.03 1.92 -0.82", "Se 1.39 2.76 0.93", "Se 3.09 -0.18 0.93", "Se -4.03 -0.14 1.47", "Se -2.14 -3.42 1.47", "Se 3.65 2.10 -1.78", "Pt -2.09 0.92 0.36", "Pt -0.25 -2.27 0.36", "Pt 5.11 0.84 -0.25", "Pt 3.28 4.01 -0.25", "Pt -0.41 4.21 0.05", "Pt 3.44 -2.46 0.05", "Se -2.05 -1.18 -1.00"], "next_states_found": [{"higher_by_eV": {"HSE06": 0.11}, "net_spin_μB": 1, "structure": "One H lies 1.81 Å along the normal and 1.06 Å sideways from a site of Pt, with 1 Se at 1.48 Å. From it, that site's other neighbours are 5 Se at 2.75 (×2), 3.23 (×2) and 5.14 Å. Of the host's atoms, these have drawn together: Se–Se from 3.37 to 2.41 Å (×2). The sheet bends by 0.4 Å across the cell."}, {"higher_by_eV": {"HSE06": 0.15}, "net_spin_μB": 1, "structure": "One Se lies 0.40 Å along the normal and 0.38 Å sideways from a site of Pt, with 4 Se at 2.57 (×3) and 2.59 Å. From it, that site's other neighbours are 1 Se at 3.33 Å. One H lies 1.22 Å beyond the sheet's outer plane of atoms, leaning from its nearest atom, with 1 Se at 1.48 Å. A site of Se is empty, and around it Pt–Pt is 3.72 Å, against 3.69 Å in the perfect sheet. The two sites are 2.49 Å apart."}]}, {"charge": 1, "method": "HSE06", "net_spin_μB": 0, "structure": "One H lies 1.27 Å beyond the sheet's outer plane of atoms, leaning from its nearest atom, with 1 Se at 1.48 Å. A site of Pt is empty, and around it Se–Se is 2.40 (×2), 3.36, 3.39, 3.53 (×2), 3.61 (×2), 3.71 (×2) and 3.85 (×2) Å, against 3.37 and 3.69 Å in the perfect sheet. Of the host's atoms, these have drawn together: Se–Se from 3.37 to 2.40 Å (×2). The sheet bends by 0.3 Å across the cell.", "Bader_charges_e": ["H -0.06"], "one_electron_levels_in_the_gap_eV": {"HSE06": ["0.34: filled, 87% on Se, 12% on Pt", "1.56: empty, 73% on Se, 27% on Pt", "1.84: empty, 67% on Se, 33% on Pt"], "r²SCAN+rVV10 with spin–orbit coupling": ["0.08 (×2): filled", "0.83 (×2): empty", "1.00 (×2): empty"]}, "charge_correction_eV": 0.78, "nearest_atoms": ["H -1.50 -0.87 2.78", "Se -0.49 -0.28 1.88", "Se 1.65 -0.99 -0.83", "Se -0.03 1.92 -0.84", "Se 1.40 2.76 0.90", "Se 3.09 -0.17 0.91", "Se -4.03 -0.14 1.45", "Se -2.14 -3.42 1.45", "Pt -2.08 0.92 0.34", "Pt -0.24 -2.27 0.34", "Se 3.69 2.13 -1.81", "Pt 5.12 0.83 -0.23", "Pt 3.28 4.01 -0.24", "Se -2.04 -1.18 -1.02", "Pt -0.41 4.21 0.03", "Pt 3.44 -2.46 0.04"], "next_states_found": [{"higher_by_eV": {"HSE06": 0.04}, "net_spin_μB": 0, "structure": "One Se lies 0.36 Å along the normal and 0.32 Å sideways from a site of Pt, with 4 Se at 2.57 (×2) and 2.64 (×2) Å. From it, that site's other neighbours are 1 Se at 3.25 Å. One H lies 1.17 Å beyond the sheet's outer plane of atoms, leaning from its nearest atom, with 1 Se at 1.48 Å. A site of Se is empty, and around it Pt–Pt is 3.71 Å, against 3.69 Å in the perfect sheet. The two sites are 2.50 Å apart."}, {"higher_by_eV": {"HSE06": 0.06}, "net_spin_μB": 0, "structure": "One H lies 1.77 Å along the normal and 1.05 Å sideways from a site of Pt, with 1 Se at 1.47 Å. From it, that site's other neighbours are 5 Se at 2.74 (×2), 3.21 (×2) and 5.14 Å. Of the host's atoms, these have drawn together: Se–Se from 3.37 to 2.40 Å (×2). The sheet bends by 0.3 Å across the cell."}]}, {"charge": 0, "method": "HSE06", "net_spin_μB": 1, "structure": "One Se lies 0.31 Å along the normal and 0.22 Å sideways from a site of Pt, with 4 Se at 2.55, 2.62 (×2) and 2.66 Å. From it, that site's other neighbours are 1 Se at 3.15 Å. One H lies 1.13 Å beyond the sheet's outer plane of atoms, leaning from its nearest atom, with 1 Se at 1.49 Å. A site of Se is empty, and around it Pt–Pt is 3.71 Å, against 3.69 Å in the perfect sheet. The two sites are 2.49 Å apart.", "largest_moments_μB": ["Se 0.36", "Pt 0.35", "Se 0.09"], "Bader_charges_e": ["Se +0.17", "H -0.09"], "one_electron_levels_in_the_gap_eV": {"HSE06": ["0.27: up, filled, 77% on Se, 23% on Pt", "0.76: up, filled, 72% on Se, 27% on Pt", "1.57: up, empty, 59% on Se, 41% on Pt", "0.47: down, filled, 77% on Se, 22% on Pt", "1.45: down, empty, 65% on Se, 34% on Pt"], "r²SCAN+rVV10 with spin–orbit coupling": ["0.15: filled", "0.25: filled", "0.68: filled", "0.96: empty", "1.01: empty", "1.30: empty"]}, "nearest_atoms": ["Se 0.53 0.31 -0.27", "H -2.71 -1.56 2.47", "Se -1.70 -0.98 1.54", "Se 2.25 -0.83 1.32", "Pt 4.06 0.22 0.06", "Se 0.29 -2.00 -1.33", "Pt 2.20 3.43 0.06", "Se 0.39 2.42 1.34", "Se -1.65 1.28 -1.37", "Se -5.25 -0.89 1.34", "Se -3.38 -4.11 1.33", "Pt -1.54 -3.01 0.07", "Pt -3.38 0.18 0.07", "Se 4.03 2.34 1.32", "Se 4.03 -1.88 -1.26", "Se 0.35 4.41 -1.31", "Pt 2.17 -2.96 0.01", "Se 4.03 4.41 -1.31", "Pt -1.50 3.36 0.00", "Se 5.86 1.25 -1.27", "Pt -5.22 -3.02 0.03", "Se -3.37 -1.94 -1.25"], "next_states_found": [{"higher_by_eV": {"HSE06": 0.06}, "net_spin_μB": 1, "structure": "One H lies 1.23 Å beyond the sheet's outer plane of atoms, leaning from its nearest atom, with 1 Se at 1.48 Å. A site of Pt is empty, and around it Se–Se is 2.39, 2.97, 3.44, 3.46, 3.48, 3.52, 3.55, 3.64, 3.67, 3.80, 3.82 and 4.01 Å, against 3.37 and 3.69 Å in the perfect sheet. Of the host's atoms, these have drawn together: Se–Se from 3.37 to 2.39 Å. The sheet bends by 0.3 Å across the cell."}, {"higher_by_eV": {"HSE06": 0.12}, "net_spin_μB": 1, "structure": "One H lies 1.14 Å beyond the sheet's outer plane of atoms, leaning from its nearest atom, with 1 Se at 1.48 Å. A site of Pt is empty, and around it Se–Se is 2.39, 3.48 (×2), 3.51, 3.57, 3.59, 3.67 (×2), 3.79, 3.84, 4.02 and 4.06 Å, against 3.37 and 3.69 Å in the perfect sheet. Of the host's atoms, these have drawn together: Se–Se from 3.37 to 2.39 Å. The sheet bends by 0.2 Å across the cell."}]}, {"charge": -1, "method": "HSE06", "net_spin_μB": 0, "structure": "One H lies 1.11 Å beyond the sheet's outer plane of atoms, leaning from its nearest atom, with 1 Se at 1.48 Å. A site of Pt is empty, and around it Se–Se is 2.38, 3.42, 3.49, 3.52, 3.54, 3.62, 3.66, 3.74 (×2), 3.77, 4.00 and 4.13 Å, against 3.37 and 3.69 Å in the perfect sheet. Of the host's atoms, these have drawn together: Se–Se from 3.37 to 2.38 Å. The sheet bends by 0.2 Å across the cell.", "Bader_charges_e": ["H -0.10"], "one_electron_levels_in_the_gap_eV": {"HSE06": ["0.24: filled, 85% on Se, 15% on Pt", "0.55: filled, 89% on Se, 11% on Pt", "0.79: filled, 85% on Se, 15% on Pt"], "r²SCAN+rVV10 with spin–orbit coupling": ["0.20 (×2): filled", "0.44 (×2): filled", "0.72 (×2): filled", "1.20 (×2): empty"]}, "charge_correction_eV": 0.74, "nearest_atoms": ["H -1.37 -0.73 2.38", "Se -0.51 -0.32 1.25", "Se 2.85 1.73 -0.88", "Se 1.51 2.56 0.91", "Se 1.42 -1.57 -1.29", "Se -0.80 1.89 -1.66", "Se 3.46 -0.57 1.68", "Pt -2.35 0.71 -0.09", "Se -4.19 -0.34 1.27", "Pt -0.48 -2.48 0.03", "Se -2.37 -3.54 1.31", "Pt 4.94 0.74 0.18", "Pt -0.40 3.84 -0.17", "Pt 3.22 -2.51 0.14", "Pt 3.28 4.03 -0.02", "Se -2.25 2.83 1.18"], "next_states_found": [{"higher_by_eV": {"HSE06": 0.16}, "net_spin_μB": 0, "structure": "One H lies 1.29 Å along the normal and 1.00 Å sideways from a site of Pt, with 1 Se at 1.49 Å. From it, that site's other neighbours are 5 Se at 2.61, 2.71, 2.99, 3.09 and 4.56 Å. Of the host's atoms, these have drawn together: Se–Se from 3.37 to 2.39 Å. The sheet bends by 0.2 Å across the cell."}, {"higher_by_eV": {"HSE06": 0.17}, "net_spin_μB": 0, "structure": "One H lies 1.20 Å beyond the sheet's outer plane of atoms, leaning from its nearest atom, with 1 Se at 1.48 Å. A site of Pt is empty, and around it Se–Se is 2.38, 3.41, 3.49, 3.51, 3.56 (×2), 3.61 (×2), 3.73 (×2), 3.93 and 4.16 Å, against 3.37 and 3.69 Å in the perfect sheet. Of the host's atoms, these have drawn together: Se–Se from 3.37 to 2.38 Å. The sheet bends by 0.2 Å across the cell."}]}, {"charge": -2, "method": "HSE06", "net_spin_μB": 1, "structure": "One H lies 1.09 Å beyond the sheet's outer plane of atoms, leaning from its nearest atom, with 1 Se at 1.48 Å. A site of Pt is empty, and around it Se–Se is 2.90, 3.46, 3.48, 3.53, 3.60 (×2), 3.73, 3.76, 3.86, 3.90, 3.93 and 4.15 Å, against 3.37 and 3.69 Å in the perfect sheet.", "largest_moments_μB": ["Se 0.43", "Se 0.38"], "Bader_charges_e": ["H -0.12"], "one_electron_levels_in_the_gap_eV": {"HSE06": ["0.39: up, filled, 87% on Se, 13% on Pt", "0.59: up, filled, 91% on Se, 9% on Pt", "0.68: up, filled, 87% on Se, 13% on Pt", "0.90: up, filled, 85% on Se, 15% on Pt", "0.50: down, filled, 88% on Se, 12% on Pt", "0.65: down, filled, 89% on Se, 11% on Pt", "0.91: down, filled, 85% on Se, 14% on Pt"], "r²SCAN+rVV10 with spin–orbit coupling": ["0.12: filled", "0.20: filled", "0.28: filled", "0.43: filled", "0.51: filled", "0.66: filled", "0.76 (×2): filled", "1.02: empty"]}, "charge_correction_eV": 2.98, "nearest_atoms": ["H -1.35 -0.75 2.36", "Se -0.49 -0.30 1.23", "Se 3.05 1.76 -1.05", "Se 1.38 2.78 1.10", "Se 1.38 -1.60 -1.36", "Se 3.42 -0.51 1.56", "Se -0.78 1.93 -1.57", "Pt -2.36 0.74 -0.06", "Pt -0.50 -2.46 0.01", "Se -4.20 -0.33 1.29", "Se -2.38 -3.52 1.31", "Pt 4.98 0.75 0.10", "Pt -0.48 3.91 -0.10", "Pt 3.20 -2.48 0.07", "Pt 3.22 3.98 -0.01"], "next_states_found": [{"higher_by_eV": {"HSE06": 0.13}, "net_spin_μB": 1, "structure": "One H lies 1.10 Å beyond the sheet's outer plane of atoms, leaning from its nearest atom, with 1 Se at 1.48 Å. A site of Pt is empty, and around it Se–Se is 3.54 (×2), 3.58 (×2), 3.67 (×2), 3.74, 3.76 (×2), 4.15 and 4.20 (×2) Å, against 3.37 and 3.69 Å in the perfect sheet."}]}], "lowest_neutral_shapes_of_the_search": [{"method": "r²SCAN+rVV10, roughly, in the small cell", "above_the_lowest_eV": 0.0, "net_spin_μB": 1, "structure": "One H lies 1.15 Å beyond the sheet's outer plane of atoms, leaning from its nearest atom, with 1 Se at 1.48 Å. A site of Pt is empty, and around it Se–Se is 2.42, 3.44, 3.46 (×2), 3.51, 3.62 (×2), 3.64, 3.72, 3.81, 3.94 and 3.96 Å, against 3.40 and 3.68 Å in the perfect sheet. Of the host's atoms, these have drawn together: Se–Se from 3.40 to 2.42 Å."}, {"method": "r²SCAN+rVV10, roughly, in the small cell", "above_the_lowest_eV": 0.04, "net_spin_μB": 1, "structure": "One H lies 1.50 Å along the normal and 1.00 Å sideways from a site of Pt, with 1 Se at 1.48 Å. From it, that site's other neighbours are 5 Se at 2.64, 2.68, 3.04, 3.09 and 4.71 Å. Of the host's atoms, these have drawn together: Se–Se from 3.40 to 2.42 Å. The sheet bends by 0.2 Å across the cell."}, {"method": "r²SCAN+rVV10, roughly, in the small cell", "above_the_lowest_eV": 0.17, "net_spin_μB": 1, "structure": "One H lies 1.24 Å beyond the sheet's outer plane of atoms, leaning from its nearest atom, with 1 Se at 1.48 Å. A site of Pt is empty, and around it Se–Se is 2.44, 3.00, 3.41, 3.44, 3.47, 3.51, 3.53, 3.61, 3.67, 3.77, 3.79 and 3.94 Å, against 3.40 and 3.68 Å in the perfect sheet. Of the host's atoms, these have drawn together: Se–Se from 3.40 to 2.44 Å. The sheet bends by 0.2 Å across the cell."}, {"method": "r²SCAN+rVV10, roughly, in the small cell", "above_the_lowest_eV": 0.4, "net_spin_μB": 3, "structure": "One H lies 1.17 Å beyond the sheet's outer plane of atoms, leaning from its nearest atom, with 1 Se at 1.48 Å. A site of Pt is empty, and around it Se–Se is 3.20, 3.42, 3.46, 3.59, 3.66, 3.69 (×2), 3.78, 3.81 (×2), 3.92 and 3.96 Å, against 3.40 and 3.68 Å in the perfect sheet."}], "the_same_neutral_atoms_as_another_defect": {"lower_by_eV": {"HSE06": 0.22, "r²SCAN+rVV10": 0.23}, "method": "HSE06", "net_spin_μB": 1, "structure": "One Se lies 0.11 Å along the normal and 0.06 Å sideways from a site of Pt, with 5 Se at 2.44, 2.56 (×2), 2.70 and 2.73 Å. One H lies 0.32 Å inwards and 0.89 Å sideways from a site of Se, with 1 Pt at 1.57 Å. From it, that site's other neighbours are 1 Pt at 2.90 Å. The two sites are 2.50 Å apart."}, "run_times": ["r²SCAN+rVV10 single point in our DFT code (36 atoms): 16 s on 4 vCPUs (AMD EPYC).", "r²SCAN+rVV10 rough relaxations of the search, up to eight in turn, in our DFT code, 23 runs (36 atoms): 32 to 1,187 s each on 4 vCPUs (AMD EPYC 9755).", "relaxations with a learned potential, and not DFT (36 atoms): 3 s on one shared H100.", "relaxations with the learned potential PET-MAD, and not DFT (36 atoms): 66 s on 16 vCPUs (Intel Xeon).", "r²SCAN+rVV10 single point in our DFT code, 7 runs (75 atoms): 33 to 164 s each on 16 vCPUs (AMD EPYC, AMD EPYC 9755, Intel Xeon 6975P-C).", "r²SCAN+rVV10 relaxation in our DFT code, 20 runs (75 atoms): 106 to 483 s each on 16 vCPUs (AMD EPYC 9755, Intel Xeon 6975P-C, Intel Xeon Platinum 8488C).", "HSE06 single point in our DFT code (75 atoms): 195 s on 16 vCPUs (AMD EPYC).", "HSE06 relaxation in our DFT code, 21 runs (75 atoms): 12 to 41 s each on one H100.", "r²SCAN+rVV10 search for a lower electronic state in our DFT code, 8 runs (75 atoms): 238 to 653 s each on 16 vCPUs (AMD EPYC 9755, Intel Xeon 6975P-C).", "HSE06 search for a lower electronic state in our DFT code, 8 runs (75 atoms): 32 to 49 s each on one H100.", "screened hybrid single point in our DFT code (75 atoms): 23 s on one H200.", "screened hybrid single point with a search for a lower electronic state in our DFT code, 5 runs (75 atoms): 44 to 99 s each on one H100.", "rev-vdW-DF2 single point in our DFT code (75 atoms): 33 s on 16 vCPUs (AMD EPYC).", "rev-vdW-DF2 relaxation with a search for a lower electronic state in our DFT code, 5 runs (75 atoms): 104 to 319 s each on 16 vCPUs (AMD EPYC 9755).", "r²SCAN+rVV10 spin–orbit single point in our DFT code (75 atoms): 12 s on one H100.", "r²SCAN+rVV10 spin–orbit single point with a search for a lower electronic state in our DFT code, 5 runs (75 atoms): 20 to 34 s each on one H100."]}